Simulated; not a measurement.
{"formula": "Sc3Co2Si3", "space_group": "Cmcm", "property": "magnetic moments under pressure", "method": {"name": "r²SCAN, from cells of slightly less and more volume with the shape and atoms relaxed, at 0 K", "program": "dft", "known_error": "In our tests of r²SCAN on three strongly magnetic metals, the net moment's fall with pressure was within 12% of the measured one in two of them, but three times too small in YFe₂, and in 29 crystals whose d ln m/d ln V was 1 or more, another meta-GGA found no magnetic order in half, and typically differed by a factor of two in the rest."}, "notes": ["The remaining notes are on the crystal's structure and ground state.", "r²SCAN puts the magnetic metals Cr, Fe and Co too low in energy beside many of their compounds, so one that has been made can seem unstable, most of all where that element is among its competing phases.", "r²SCAN can give a metal moments that are too large, or that the real one lacks, and can choose the wrong order."], "caution": "The crystal's structure or ground state is in some doubt; see the notes after the results.", "values": {"log_moment_slope_with_log_volume": 3.02, "hydrostatic_bulk_modulus_GPa": 126}, "structure": {"cell": {"a": 3.945, "b": 9.818, "c": 12.856}, "sites": [["Sc", "4c", 0, 0.14, 0.25], ["Sc", "8f", 0, 0.4189, 0.1121], ["Co", "8f", 0, 0.2874, 0.5843], ["Si", "4c", 0, 0.8347, 0.25], ["Si", "8f", 0, 0.1153, 0.0404]], "relaxed_in": "r²SCAN", "starting_structure": "a calculated one from the Materials Project"}, "ground_state": {"method": "r²SCAN", "program": "dft", "energy_above_hull_meV_per_atom": 5, "magnetic_order": "antiferromagnetic", "kind_of_order_is_decided_in_this_method": false}, "notes_on_the_results": {"notes": ["With 2% less and more volume (steps of 0.02 in ln V), and the shape and atoms relaxed, in the same magnetic order, the pressure changes by +2.62 and −2.40 GPa, which is a bulk modulus of 126 GPa. Each 1% of volume changes a by 0.31%, b by 0.34% and c by 0.35%.", "The integral of the spin density's size, which is 0.30 μB per atom, changes by −6.18% when squeezed and by +5.90% when stretched, so d ln m/d ln V is 3.02.", "The remaining notes are on the crystal's structure and ground state.", "The magnetic order is undecided, since the lowest states are too close to rank with confidence."]}, "run_times": {"this_property": ["r²SCAN relaxation in a fixed cell, 6 runs (32 atoms, 180 k-points, spin-polarised): from 64 s (2 steps) to 2.3 min (5 steps) on 16 vCPUs (AMD EPYC), summing to 10 min."]}}